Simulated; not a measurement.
{"formula": "Sr3BiO6", "space_group": "R-3", "property": "electric field gradients and quadrupole couplings", "method": {"name": "r²SCAN", "program": "dft", "known_error": "In our tests on 74 crystals, none a known magnet or with a U, 83 quadrupole couplings lay typically 10% from the measured ones, but small ones can be far off, and in four salts with nearly degenerate d orbitals Fe's Mössbauer splittings were mostly 1.6 to 3 times too large."}, "notes": ["The gradients are for atoms at rest. Vzz is the tensor's principal value of largest size. A coupling is the size of eQVzz/h, for the isotope's tabulated quadrupole moment Q (Stone, IAEA, INDC(NDS)-0833, 2021, and for Bi arXiv:2503.19488). A site's number counts its element's sites in the structure's order. The gradients are calculated with harder PAW data than usual, which can change the gradients at elements other than Bi by about a tenth.", "Spin–orbit coupling is left out, which can move the gradients at and beside Bi. In our tests it moved some heavy elements' by next to nothing, and Bi's in Bi₂Se₃ by over half.", "The gradients are those of the magnetic state, whose order, uneven filling of the orbitals or slight distortion can give a site a gradient or an asymmetry that the structure's symmetry forbids. Where it makes a site's atoms differ, the largest is given. An NQR line leaves out the hyperfine field of that order, which would split it.", "The remaining notes are on the crystal's structure and ground state.", "r²SCAN can give a metal moments that are too large, or that the real one lacks, and can choose the wrong order."], "caution": "Some of these results are doubtful; see the notes after them.", "structure": {"cell": {"a": 6.211, "c": 14.778}, "sites": [["Sr", "3a", 0, 0, 0], ["Sr", "6c", 0, 0, 0.2706], ["Bi", "3b", 0, 0, 0.5], ["O", "18f", 0.0408, 0.2891, 0.5846]], "relaxed_in": "r²SCAN", "starting_structure": "a calculated one from the Alexandria database"}, "values": {"sites": {"Sr1": {"Vzz_1e21_V_per_m2": 5.19, "asymmetry": 0.0, "isotope": "87Sr", "quadrupole_coupling_size_MHz": 38.2, "highest_NQR_line_MHz": 6.37}, "Sr2": {"Vzz_1e21_V_per_m2": 6.52, "asymmetry": 0.0, "isotope": "87Sr", "quadrupole_coupling_size_MHz": 48.1, "highest_NQR_line_MHz": 8.02}, "Bi": {"Vzz_1e21_V_per_m2": -5.78, "asymmetry": 0.0, "Vzz_axis": "along c", "isotope": "209Bi", "quadrupole_coupling_size_MHz": 59.0, "highest_NQR_line_MHz": 9.84}, "O": {"Vzz_1e21_V_per_m2": 6.2, "asymmetry": 0.51, "isotope": "17O", "quadrupole_coupling_size_MHz": 3.84, "highest_NQR_line_MHz": 1.1}}}, "ground_state": {"method": "r²SCAN", "program": "dft", "energy_above_hull_meV_per_atom": 111, "magnetic_order": "ferromagnetic", "kind_of_order_is_decided_in_this_method": false}, "notes_on_the_results": {"notes": ["By Löwdin's projections, Bi's p orbital along the axis of Vzz holds 0.57 electrons, and the two across it 0.56 each on average. These counts move charge from anions to cations, so they compare only between sites with like neighbours, and to about 0.03 electron. In our tests an imbalance of under 0.2 electron followed the gradient poorly.", "At Sr1, Sr2 and O, a coarser mesh of k-points may change the gradient by up to a quarter, or by 0.04 × 10²¹ V/m² where it is small.", "The remaining notes are on the crystal's structure and ground state.", "Another structure of this formula, one from Alexandria in space group R-3 too but with its atoms arranged differently, lies 19 meV per atom below the crystal.", "The crystal's carriers and moments are those of holes in its anions' p bands. A functional without exact exchange spreads such holes too far, and so can a hybrid on the same symmetric structure. A real crystal would probably trap them, on single anions or in bonds between two, and not be a magnetic metal."]}, "run_times": {"this_property": ["r²SCAN single point with electric field gradients, 2 runs (10 atoms, spin-polarised, 800 eV cutoff): 70 s (11×11×11 k-mesh) and 2.3 min (14×14×14 k-mesh) on 16 vCPUs (AMD EPYC).", "r²SCAN single point (10 atoms, 8×8×8 k-mesh, spin-polarised): 24 s on 16 vCPUs (AMD EPYC).", "Together these used 62 vCPU-minutes."]}}